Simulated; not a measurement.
{"formula": "BaSrH2Se", "space_group": "Cmcm", "property": "refractive index and optical absorption", "method": {"name": "r²SCAN by independent particles, moved to HSE06's gap, without excitons, local fields, phonons or spin–orbit coupling", "program": "dft", "known_error": "In our tests on 54 crystals with direct gaps over 1.2 eV, it missed the refractive index measured below the gap by 3% on average, while Abbe numbers were about a quarter too high, and absorption near the edge was often only half the measured."}, "notes": ["The onsets share the error of HSE06's gap. In our tests on 150 semiconductors to which it gave 1 to 4 eV, HSE06 missed the measured gap by 0.3 eV on average, and was up to about 1 eV too narrow in ionic ones.", "Coordinates of k are in the reciprocal axes of the conventional cell.", "The remaining notes are on the crystal's structure and ground state.", "The gap in r²SCAN is typically 20 to 30% too narrow, by our tests."], "structure": {"cell": {"a": 4.3, "b": 13.315, "c": 8.32}, "sites": [["Ba", "4c", 0, 0.2621, 0.25], ["Sr", "4a", 0, 0, 0], ["H", "8f", 0, 0.1784, 0.5668], ["Se", "4c", 0, 0.5512, 0.25]], "relaxed_in": "r²SCAN", "starting_structure": "a calculated one from the Alexandria database"}, "values": {"refractive_index_at_long_wavelengths": 2.05, "electronic_permittivity": 4.19, "refractive_index_at_589_nm": 2.14, "refractive_index_at_589_nm_by_polarisation": {"along a": 2.16, "along b": 2.1, "along c": 2.15}, "birefringence_at_long_wavelengths": 0.047, "birefringence_at_589_nm": 0.054, "abbe_number": 16, "onset_of_direct_absorption_at_1_per_μm_eV": 3.54, "onset_above_band_gap_eV": 0.1, "onset_of_direct_absorption_at_10_per_μm_eV": 4.35, "direct_absorption_at_589_nm_per_μm": 0, "efficiency_of_an_ideal_solar_cell_0.5_μm_thick_by_direct_absorption_percent": 1.1}, "ground_state": {"method": "r²SCAN", "program": "dft", "energy_above_hull_meV_per_atom": 39, "magnetic_order": "none"}, "notes_on_the_results": {"notes": ["Every transition is moved up by 0.50 eV, which makes the least direct gap 3.44 eV, as in HSE06. That is also its band gap.", "The transition across r²SCAN's least direct gap, at the zone-boundary point k = (0, 1, 0), is allowed: its Kane energy 2|p|²/m is 1.27 eV, as a mean over polarisations (0.00 along a, 0.00 along b and 3.8 along c).", "Some polarisation reaches 1 per μm at 3.46 eV, and at 4.12 eV all of them do, a spread of 0.66 eV. By axis, it is first reached at 3.83 eV along a, 4.12 eV along b and 3.46 eV along c.", "Up to 10 eV, the mean ε₂, smoothed by 0.1 eV, has peaks of 6.2 at 4.9 eV, 6.6 at 6.2 eV and 4.5 at 7.6 eV."]}, "run_times": {"this_property": ["HSE06 single point with band energies (10 atoms, 48 k-points, bands at 1 k-point): 16 s on 16 vCPUs (Intel Xeon).", "r²SCAN single point with independent-particle optics (10 atoms, 80 k-points, 40-point k-mesh for the optics, 103 bands, k·p interpolation between the k-points): 1.8 min on 4 vCPUs (Intel Xeon).", "r²SCAN single point with independent-particle optics (10 atoms, 80 k-points, 1 k-point for the optics, 41 empty bands): 20 s on 4 vCPUs (Intel Xeon).", "Together these used 13 vCPU-minutes."]}}